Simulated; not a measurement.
{"formula": "Ca2Ni5Si4", "space_group": "Fmmm", "property": "relaxed structure and formation energy", "method": {"name": "r²SCAN", "program": "dft", "known_error": "On alloys and other crystals with few anions or none in our tests, it missed measured formation enthalpies by 0.05 eV per atom and volumes by 1.5% on average. Its competing phases and elements may have used any of our builds. Put on one zero, their energies agreed within 0.13 meV per atom in nine of ten, but about one magnetic run in fifty ended in another state."}, "notes": ["A learned potential took the relaxation's first steps, and DFT finished it. No distortion of lower symmetry was looked for, except any that an order of spins or orbitals brings, so the crystal may be unstable against one.", "The hull is built from a list of measured and predicted phases of these elements, in the same method. Most of those were relaxed by a learned potential and then loosely by DFT, which in a few left the potential's cell as it was.", "In our tests the cohesive energies of 22 transition metals missed by 0.4 eV per atom on average, and a compound carries its elements' errors in proportion.", "The states at the Fermi level are averaged over about 0.1 eV.", "A label such as Ni1 counts that element's sites, in the structure's order.", "The formation energy is relative to fcc Ca, ferromagnetic fcc Ni and diamond Si.", "Our list of phases has no other structure of this formula, so none was compared."], "structure": {"cell": {"a": 5.244, "b": 9.316, "c": 13.444}, "sites": [["Ca", "8i", 0, 0, 0.3638], ["Ni", "4a", 0, 0, 0], ["Ni", "8e", 0.25, 0.25, 0], ["Ni", "8f", 0.25, 0.25, 0.25], ["Si", "16m", 0, 0.1591, 0.1277]], "relaxed_in": "r²SCAN", "before_relaxation": {"source": "a calculated one from the Alexandria database", "space_group": "Fmmm", "cell": {"a": 5.241, "b": 9.302, "c": 13.785}, "sites": [["Ca", "8i", 0, 0, 0.3643], ["Ni", "4a", 0, 0, 0], ["Ni", "8e", 0.25, 0.25, 0], ["Ni", "8f", 0.25, 0.25, 0.25], ["Si", "16m", 0, 0.1616, 0.1272]]}}, "values": {"formation_energy_eV_per_atom": -0.569, "energy_above_hull_meV_per_atom": 63, "cohesive_energy_eV_per_atom": 4.76, "band_gap_eV": 0.0, "states_at_fermi_level_per_eV_per_atom": 0.61, "unenhanced_sommerfeld_coefficient_mJ_per_K2_per_mol_of_atoms": 1.44, "density_g_per_cm3": 4.91, "volume_Å3_per_atom": 14.93, "magnetic_order": "none", "dimensions_of_bonding": 3, "is_polar": false, "nearest_neighbours_Å": {"Ni–Si": 2.27, "Ca–Si": 3.01}, "neighbours": {"Ca": "8 Si (4 at 3.01, 2 at 3.18 and 2 at 3.50 Å), 10 Ni (4 at 3.08, 2 at 3.20 and 4 at 3.24 Å) and 1 Ca at 3.66 Å", "Ni1": "4 Si at 2.27 Å, 4 Ni at 2.67 Å and 4 Ca at 3.20 Å", "Ni2": "4 Si at 2.32 Å, 4 Ni (2 at 2.62 and 2 at 2.67 Å) and 4 Ca at 3.24 Å", "Ni3": "4 Si at 2.27 Å, 2 Ni at 2.62 Å and 4 Ca at 3.08 Å", "Si": "5 Ni (3 at 2.27 and 2 at 2.32 Å), 4 Si (1 at 2.96, 2 at 3.12 and 1 at 3.43 Å) and 4 Ca (2 at 3.01, 1 at 3.18 and 1 at 3.50 Å)"}, "lowest_mixture_of_other_formulas": [{"formula": "CaNi3Si2", "space_group": "Imma", "share_of_atoms": 0.545, "formation_energy_eV_per_atom": -0.614, "structure_is_from": "our own calculations"}, {"formula": "CaNi2Si2", "space_group": "I4/mmm", "share_of_atoms": 0.455, "formation_energy_eV_per_atom": -0.653, "structure_is_from": "the Materials Project"}], "energy_above_that_mixture_meV_per_atom": 63}, "notes_on_the_results": {"notes": ["The relaxed crystal is itself among the listed phases, one from Alexandria.", "No lower state came from starting with parallel or opposed spins."]}, "run_times": {"relaxation_and_ground_state": ["The learned potential PET-OMat, first guess at the structure, which DFT may not use (11 atoms): 9 s on 4 vCPUs (AMD EPYC).", "r²SCAN single point, 8 runs (11 atoms): from 12 s (240 k-points, light settings) to 40 s (240 k-points, spin-polarised, light settings) on 4 vCPUs, summing to 3.0 min.", "r²SCAN single point (11 atoms, 600 k-points): 3 s on one H100 GPU.", "r²SCAN single point, 2 runs (spin-polarised, light settings): 12 s (11 atoms, 240 k-points) and 15 s (22 atoms, 120 k-points) on 16 vCPUs (AMD EPYC).", "r²SCAN relaxation (11 atoms, 240 k-points, 7 steps): 35 s on 4 vCPUs (Intel Xeon Platinum 8488C).", "r²SCAN relaxation (11 atoms, 600 k-points, 5 steps): 4 s on one H100 GPU.", "r²SCAN single point with band energies (11 atoms, 324 k-points, bands at 218 k-points): 35 s on 4 vCPUs (Intel Xeon Platinum 8488C).", "Together these used 25 vCPU-minutes and 6 s of an H100."]}}